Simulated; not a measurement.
{"formula": "ZrV2", "space_group": "P6_3/mmc", "property": "optical response and colour of a metal", "method": {"name": "r²SCAN", "program": "dft", "known_error": "In our tests on 21 metals, its reflectance near 633 nm missed the measured one by 4 percentage points in the median, but by 19 to 28 in copper, TiN and AuAl₂, and in an earlier test by 38 in VN."}, "notes": ["The spectrum is that of independent particles, without local fields or spin–orbit coupling. The free electrons' damping isn't calculated, but taken as 0.1 eV. The transitions between bands are smeared by 0.1 eV, and their lifetimes, which would smooth peaks and dips, are left out.", "A reflectance is a flat surface's at normal incidence, and the colour is that of its mirror reflection in daylight. They and ε are means over polarisations. The film is free-standing and has that mean ε, and the sunlight is AM1.5G. The sphere is far smaller than the wavelength, and a value for a range is a mean over photon energy.", "These are the figures of the magnetic order that is given, and can change much with that order. The plasma energy and colour can be far off if the moments are false.", "The lowest plasmon is taken as the first energy at which ε₁ rises through zero with an ε₂ under 2, or under 5 if that zero is sharp. The strongest peak of energy loss can lie far higher. Over 8 eV ε₁ often grazes zero, so the plasmon can be many eV wide, and another zero could have counted. Its energy hasn't been tested against measurement.", "The remaining notes are on the crystal's structure and ground state.", "r²SCAN can give a metal moments that are too large, or that the real one lacks, and can choose the wrong order."], "caution": "The crystal's structure or ground state is in some doubt; see the notes after the results.", "values": {"unscreened_plasma_energy_of_free_electrons_eV": 2.95, "least_unscreened_plasma_energy_over_polarisations_eV": 2.58, "polarisation_of_plasmon_and_onset": "across c", "lowest_plasmon_eV": 9.68, "interband_onset_eV": null, "reflectance_percent": {"450 nm": 59, "550 nm": 62, "633 nm": 65, "650 nm": 64}, "permittivity_at_633_nm": {"ε1": -3.7, "ε2": 36}, "interband_ε2": {"0.5 eV": 99, "0.75 eV": 64, "1 eV": 38, "1.25 eV": 32, "1.5 eV": 37, "2 eV": 34, "3 eV": 18, "5 eV": 9.6}, "plasmonic_quality_−ε1/ε2_at_633_nm": 0.1, "colour_CIELAB": {"L*": 83, "a*": 1, "b*": 3, "C*": 3}, "sunlight_absorbed_by_an_opaque_piece_percent": 37, "daylight_through_a_10_nm_film_percent": 15, "width_of_hyperbolic_range_eV": 0.0, "absorption_of_a_small_sphere_in_water_um2_per_um3": {"400 to 700 nm": 11, "700 to 1350 nm": 3.8}, "mean_interband_ε2_from_800_to_2500_nm": 49}, "structure": {"cell": {"a": 5.211, "c": 8.687}, "sites": [["Zr", "4f", "1/3", "2/3", 0.0649], ["V", "2a", 0, 0, 0], ["V", "6h", 0.8328, 0.6656, 0.25]], "relaxed_in": "r²SCAN", "starting_structure": "a calculated one from the Materials Project"}, "ground_state": {"method": "r²SCAN", "program": "dft", "energy_above_hull_meV_per_atom": 48, "magnetic_order": "ferrimagnetic", "kind_of_order_is_decided_in_this_method": false}, "notes_on_the_results": {"notes": ["The free electrons' plasma energy is 2.95 eV (3.1 across c and 2.6 along c). The plasmon is given for light polarised across c, where the crystal conducts best. That polarisation's ε₁ first rises through zero at 1.22 eV, but with an ε₂ of 32 that is too damped to count as a plasmon. The lowest zero that is sharp, or has little loss, is the plasmon at 9.68 eV.", "For light polarised across c, the ε₂ of the transitions between bands is already over 1 at 0.3 eV, the lowest energy that is looked at, so no onset is given. A clear window, in which it stays under 1 just above the plasmon, is looked for only where the plasmon lies under 5 eV.", "At 633 nm, depending on the polarisation, it reflects 64% across c and 66% along c, a contrast of 2 points.", "The absorption of a small sphere of it in water has no strong, clear peak between 0.5 and 5 eV, but rises to 55 μm² per μm³ by 5 eV. The sphere's plasmon needs ε₁ near −3.5 and a small ε₂.", "From 1.64 eV to 1.93 eV, ε₁ is negative for one polarisation and positive for another, and that is the widest of several such stretches. But to count as hyperbolic it has to be larger in size than ε₂ in both, and no such range is 0.05 eV wide. Within that stretch it comes nearest at 1.81 eV, where ε is 4.2 + 36i across c and −4.8 + 39i along c.", "The remaining notes are on the crystal's structure and ground state.", "The magnetic order is undecided, since the lowest states are too close to rank with confidence."]}, "run_times": {"this_property": ["r²SCAN single point with independent-particle optics (12 atoms, 600 k-points, 121 empty bands, spin-polarised): 31 min on 16 vCPUs (AMD EPYC)."]}}